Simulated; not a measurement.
{"title": "Selective deposition: Ru(EtCp)₂ [bis(ethylcyclopentadienyl)ruthenium] on a layer of the inhibitor IiPr [1,3-diisopropylimidazol-2-ylidene] on bare Cu(111)", "layer": {"each_molecule_binds_by": "IiPr → IiPr*", "molecules_in_the_full_cell": 2, "molecules_per_nm2": 1.3, "note": "The layer is taken as given here, whether or not it would form and last at a process's temperature."}, "notation": "A star marks what is bound to the surface, and an inhibitor's group is written as its formula in square brackets.", "series": [{"series": "Selective deposition: Ru(EtCp)₂ [bis(ethylcyclopentadienyl)ruthenium] on a layer of IiPr [1,3-diisopropylimidazol-2-ylidene] on each surface", "what_changes": "the surface"}, {"series": "Selective deposition: each precursor on a layer of IiPr [1,3-diisopropylimidazol-2-ylidene] on bare Cu(111)", "what_changes": "the precursor"}, {"series": "Selective deposition: Ru(EtCp)₂ [bis(ethylcyclopentadienyl)ruthenium] on a layer of each inhibitor on bare Cu(111)", "what_changes": "the inhibitor"}], "method": {"slab": "The slab was cut from the bulk crystal, with 4 atomic layers. The lowest 2 are held at the bulk's places. Its pattern was then repeated in a wider cell. Learned potentials proposed the layer's packing. For this record DFT relaxed all but the 54 held atoms of the slab's 162 (Cu₁₀₈C₁₈H₃₂N₄), in a periodic cell of 13.08 by 13.08 Å at 120° (1.48 nm²) that is 30 Å high. Those atoms and that height are the full layer's.", "dft": "Plane-wave PAW DFT, with a cutoff of 510 eV (around which the plane waves fade out), a 2×2 mesh of k-points shifted from Γ by 0.5 and 0.5 of a step, Gaussian smearing of 0.2 eV and a dipole correction. Each gas is one molecule in a box, at the same cutoff. Structures were converged on r²SCAN+rVV10's own forces, to 0.05 eV/Å, or at worst 0.1, unless a doubt says otherwise, by our optimiser, in which a learned potential only chooses the next point. Each energy is then a single point with a search for lower electronic states, magnetic ones included. The values in optB88-vdW and rev-vdW-DF2 are such single points on r²SCAN+rVV10's structures, and not those methods' own minima or saddles.", "search": "The structures were proposed by the potential PET-MAD (PET-MAD-S 1.6, learned from r²SCAN without spin), with D3(BJ) added. For binding, the whole precursor was dropped on the layer from up to 32 starts, and the lowest were briefly annealed with the layer. A reaction's own start counts as bound too, unless the potential's way in to it has a hump that would hinder it. A lower start behind such a hump is noted, or listed as a reaction if it binds by over 1.8 eV. Each search's energies count from the lowest, in DFT, of a few forms of the layer alone, among them any lower one that it had itself made. These reactions were searched, unless a note says otherwise: up to three sorts with the face itself, at the roomiest places that the layer leaves, and the likeliest of a few sorts of attack on the inhibitor. For each, the precursor was lowered into the layer from up to 32 starts, held with its bonds half made, and annealed. The lowest structures were climbed to saddles, or scanned along those bonds. Where the top was low, the precursor was also drawn back out by stages, to look for a higher point on its way in. DFT then converged the best path's top and its products, but didn't follow the path between them. A saddle has a negative curvature in DFT along the reacting bonds, and may have soft unstable motions besides. Where none was reached, the top is a structure that springs held, without the springs' energy, which can lie above or below the true saddle. Where the way in has a top too, the values are for the one whose free energy at 500 K is estimated to be higher, and each rate takes whichever is higher by its own method and temperature. A second learned potential also annealed some of the best structures, and its structure is used where DFT found that clearly lower. A lower pose or path, or another reaction altogether, may exist.", "states": "All of these are r²SCAN+rVV10's, unless a key names another method. An atom's number is its place in the cell, and a bonded neighbour is any atom within about 1.3 times the sum of the covalent radii, which at a saddle can be a mere contact. Energies count from the surface before the step, with any arriving gas far away. The dipole is the whole cell's, and is positive where its positive end is on top. The room above a site is the mean distance to the inhibitors' nearest heavy atom from points 1.5, 3 and 4.5 Å above it, each counted up to 6 Å. Positions are those of the precursor and the atoms that hold it, with the vacuum along +z.", "rates": "Rates are by transition-state theory, from each named method's energies on r²SCAN+rVV10's structures, with a value for each temperature. The spread is the range of the methods' logarithms. rev-vdW-DF2 and optB88-vdW are close kin, so their agreement shows little. Gases are ideal, with their translation, rigid rotation, symmetry number and spin. Estimated vibrations come from a rule of ours, which turns a gas's rigid motions into soft vibrations and is fitted to calculated ones, so their prefactors are only typical ones. On 919 calculated states, most of them outside that fit, it misses the free energy's thermal part by 12% on average (about 13-fold in a rate at 280 °C), and by far more with bulky ligands, so it's shifted to match a like calculated state where there is one. For a bulky precursor that is bonded or reacting on an insulator's layer, that shift instead comes from fits of ours to how tightly its structure is held, made on about 4,000 calculated states. With each face left out in turn, they miss those states' thermal part by 5% on average (about threefold in a rate at 250 °C). They're less sure in the most crowded states, and at a top that is no saddle. On a conductor's layer the same fits are used, and are less sure, since they were made on insulators. They're corrected there by half of their mean miss on the clean face, for that precursor or else for others. Every site is taken to cover 0.2 nm², to match the calculated one, to ignore its neighbours and to trap each molecule that strikes it while it's empty. Desorption follows from that by detailed balance. “At once” marks a constant over kT/h, about 10¹³ s⁻¹, where this theory fails and no spread is given. A reaction's rate is how fast an unreacted site is converted for good, if that were its only reaction. A product can fall back until its by-product leaves, or until a further step uses it up, which is assumed to take a second. Only the time that a site spends unreacted is counted, so a rate can exceed that step's. An H atom that splits off an arriving molecule on a metal is assumed not to return. The rate includes the wait for a molecule, so it can't exceed the collisions, and methods that all reach that limit may still differ on the barrier. Tunnelling, other conformers and a weakly bound molecule's free gliding are left out, so the spread isn't the whole error. These are single steps on an ideal face, and not rates of growth."}, "known_errors": ["This method's transition states missed our check against measurements: r²SCAN+rVV10 put 18 of 19, mostly of small molecules on silicon and metals, lower against the gas than experiments do, and was off by 0.38 eV on average (76% of their mean size, or 3.7 decades in a rate at 250 °C), and rev-vdW-DF2 by 0.30 eV (59%). A second check judged r²SCAN+rVV10's mean errors by pass marks that we fixed beforehand. Its measurements are mostly of small molecules, and its desorptions mostly of weakly bound ones, near 200 K. The 55 free-energy barriers to desorption from metals were 22% off, mostly too high, which passes, but is no better than guessing one value for all (rev-vdW-DF2 was 30% off, mostly too low, and misses). Without Au and Ag r²SCAN+rVV10's error is 32%, which would miss. The 31 on bare oxides and graphite were 18% off, which passes (rev-vdW-DF2 was 29% off, and misses). The 20 prefactors of desorption were 1.5 decades off, mostly too high, which only just passes, but is no better than guessing one value for all. The 16 free-energy barriers to a first reaction on metals were 26% off, mostly too low, which misses (rev-vdW-DF2 was 26% off, mostly too low, and misses). The 14 free-energy barriers to a layer's decomposition on metals were 51% off, mostly too high, which misses, and is no better than guessing one value for all (rev-vdW-DF2 was 50% off, and misses). The worst was four times too high, in a perfect layer that left its fragments no free site, and 3 more layers gave no value. The 10 chances that a precursor reacts at a collision were 4.2 decades off, too high in 8, which misses, and is no better than guessing one value for all (rev-vdW-DF2 was 4.0 decades off, too high in 8, and misses). About half of those references are our estimates from the dose that saturates a face, whereas the calculation is for its best site. The 12 chances that H₂ or CH₄ reacts at a collision with a metal were 1.6 decades off, too high in 12, which passes (rev-vdW-DF2 was 1.0 decades off, too high in 10, and passes). The 43 full layers' densities were 27% off, which misses. On metals the outcome was right for 42 of 43 molecules that react on heating, and 18 of 27 that leave whole, which misses. Another 5 of its slowest cases hadn't ended. No rate was checked for a precursor of Mo, Ru or Hf, on a native oxide, or for any precursor on a layer.", "The layer is one packing in a small periodic cell, on an ideal slab, and a missing molecule repeats in every cell. A real layer has a range of gaps, and boundaries and dirt, and can spread aside to make room. A co-reactant can also change it, as by hydrolysing a silane's remaining ligands. So these numbers don't say whether a real film grows. No barrier in a layer has been checked against a measurement.", "Forty cases on layers were searched again, from another seed and with twice the effort. In r²SCAN+rVV10, 76 bound states moved by 0.06 eV on average (5% of the binding), and three were lower by 0.2 to 0.9 eV. 126 reactions' tops moved by 0.15 eV (13% of their mean distance from the gas's level): 12 were lower by 0.2 to 1.3 eV, and 14 higher by 0.2 to 1.0. So the fastest rate at 250 °C moved over a hundredfold on 17 of 75 faces. Both searches share their potentials and their rules for sites, and can miss the same path.", "Outside the rates, energies are electronic ones, extrapolated to no smearing, with no zero-point, thermal or entropy terms and no spin–orbit coupling. They hold for this slab and coverage, and the slab's size wasn't varied for this case.", "These are calculated steps on ideal slabs, and no forecast of whether or where a film grows, even where the methods agree. A rule that we built on such steps called 22 of 50 published cases of selective deposition rightly (44%), where always saying “no selectivity” gets 25."], "on_the_full_layer": {"the_layer_alone": {"room_above_the_roomiest_site_Å": 3.7, "work_function_eV": 2.71, "dipole_e_Å": 1.85}, "binding": {"value": {"quantity": "adsorption energy of the whole precursor, which is negative where it binds", "eV": {"r²SCAN+rVV10": -0.81, "optB88-vdW": -0.99, "rev-vdW-DF2": -0.68}, "agreement": "The slab's 3 methods with dispersion agree on the sign, and span 0.31 eV, or 38% of r²SCAN+rVV10's value."}, "held_by": "no bond or hydrogen bond, going by distances", "shortest_distances_Å": {"its H to an inhibitor's H": 2.14}, "height_of_its_Ru_above_the_undisturbed_layer's_highest_heavy_atom_Å": 1.8, "bader_charge_of_the_bound_molecule_e": -0.02}, "reactions": [{"sort": "scission of its Ru–EtCp bond", "equation": "Ru(EtCp)₂ → Ru(EtCp)* + EtCp*", "outcome": "DFT converged a saddle, which in the learned potential leads from the whole precursor to the products. On the way in between the inhibitors, the potential found no hump that lay above both its own top of the reaction and a level 1.1 eV under the gas.", "values": [{"quantity": "energy of the saddle, from the layer and the gas apart", "eV": {"r²SCAN+rVV10": 2.06, "optB88-vdW": 2.11, "rev-vdW-DF2": 2.48}, "agreement": "The slab's 3 methods with dispersion agree on the sign, and span 0.42 eV, or 20% of r²SCAN+rVV10's value."}, {"quantity": "barrier, from the bound precursor to the saddle", "eV": {"r²SCAN+rVV10": 2.86, "optB88-vdW": 3.09, "rev-vdW-DF2": 3.16}, "agreement": "The slab's 3 methods with dispersion span 0.30 eV, or 10% of r²SCAN+rVV10's value."}, {"quantity": "that top less the same reaction's on the clean face, each from its own reactants apart, in its own cell and at its own best site, which needn't be the same one", "eV": {"r²SCAN+rVV10": 1.85, "optB88-vdW": 1.66, "rev-vdW-DF2": 1.86}, "agreement": "The slab's 3 methods with dispersion agree on the sign, and span 0.20 eV, or 11% of r²SCAN+rVV10's value."}, {"quantity": "reaction energy with all the products on the surface, from the layer and the gas apart", "eV": {"r²SCAN+rVV10": 1.48, "optB88-vdW": 1.69, "rev-vdW-DF2": 2.0}, "agreement": "The slab's 3 methods with dispersion agree on the sign, and span 0.52 eV, or 35% of r²SCAN+rVV10's value."}], "states": [{"state": "the reaction's top", "energy_eV": 2.06, "lengths_Å": {"Ru163–C164": 4.72, "Ru163–C165": 4.2, "Ru163–C168": 3.34, "Ru163–C169": 3.47, "Ru163–C170": 4.38, "Ru163–Cu87": 3.38, "C169–Cu87": 2.63}, "height_of_its_Ru_above_the_undisturbed_layer's_highest_heavy_atom_Å": -2.4, "bonded_neighbours_Å": {"Cu87": "9 Cu at 2.48 to 2.61", "Ru163": "C185 2.10, C186 2.13, C184 2.14, C180 2.20, C181 2.25, Cu92 2.48, Cu96 2.79, Cu91 2.81", "C164": "H171 1.08, C165 1.38, C170 1.46", "C165": "C164 1.38, C168 1.43, C166 1.50", "C168": "H177 1.08, C169 1.38, C165 1.43", "C169": "H178 1.08, C168 1.38, C170 1.45", "C170": "H179 1.12, C169 1.45, C164 1.46, Cu86 2.22, Cu84 2.26"}, "bader_charges_e": {"Cu87": 0.09, "Ru163": 0.38, "C164": -0.09, "C165": -0.03, "C168": -0.08, "C169": -0.11, "C170": -0.26}, "work_function_eV": 2.55, "dipole_e_Å": 1.98}, {"state": "the products on the surface", "energy_eV": 1.48, "lengths_Å": {"Ru163–C164": 6.32, "Ru163–C165": 5.21, "Ru163–C168": 6.01, "Ru163–C169": 5.8, "Ru163–C170": 6.24, "Ru163–Cu87": 3.56, "C169–Cu87": 5.14}, "height_of_its_Ru_above_the_undisturbed_layer's_highest_heavy_atom_Å": -2.3, "bonded_neighbours_Å": {"Cu87": "9 Cu at 2.46 to 2.56", "Ru163": "H155 1.89, C185 2.13, C186 2.13, C180 2.19, C184 2.19, C181 2.25, Cu92 2.62, Cu91 2.68, Cu96 2.70", "C164": "H171 1.08, C170 1.42, C165 1.42", "C165": "C164 1.42, C168 1.43, C166 1.50, Cu84 2.22", "C168": "H177 1.08, C169 1.41, C165 1.43", "C169": "H178 1.08, C168 1.41, C170 1.43, Cu104 2.24", "C170": "H179 1.08, C164 1.42, C169 1.43, Cu82 2.17"}, "bader_charges_e": {"Cu87": 0.0, "Ru163": 0.35, "C164": -0.13, "C165": -0.11, "C168": -0.12, "C169": -0.14, "C170": -0.15}, "work_function_eV": 2.3, "dipole_e_Å": 2.18}]}, {"sort": "scission of one of its C–H bonds", "equation": "Ru(EtCp)₂ → C₁₄H₁₇Ru* + H*, by C–H scission", "outcome": "DFT converged a saddle, which in the learned potential leads from the whole precursor to the products. On the way in between the inhibitors, the potential found no hump that lay above both its own top of the reaction and a level 1.1 eV under the gas.", "values": [{"quantity": "energy of the saddle, from the layer and the gas apart", "eV": {"r²SCAN+rVV10": 1.37, "optB88-vdW": 1.43, "rev-vdW-DF2": 1.72}, "agreement": "The slab's 3 methods with dispersion agree on the sign, and span 0.35 eV, or 26% of r²SCAN+rVV10's value."}, {"quantity": "barrier, from the bound precursor to the saddle", "eV": {"r²SCAN+rVV10": 2.18, "optB88-vdW": 2.42, "rev-vdW-DF2": 2.4}, "agreement": "The slab's 3 methods with dispersion span 0.24 eV, or 11% of r²SCAN+rVV10's value."}, {"quantity": "that top less the same reaction's on the clean face, each from its own reactants apart, in its own cell and at its own best site, which needn't be the same one", "eV": {"r²SCAN+rVV10": 1.41, "optB88-vdW": 1.25, "rev-vdW-DF2": 1.38}, "agreement": "The slab's 3 methods with dispersion agree on the sign, and span 0.16 eV, or 11% of r²SCAN+rVV10's value."}, {"quantity": "reaction energy with all the products on the surface, from the layer and the gas apart", "eV": {"r²SCAN+rVV10": 0.63, "optB88-vdW": 0.78, "rev-vdW-DF2": 1.09}, "agreement": "The slab's 3 methods with dispersion agree on the sign, and span 0.46 eV, or 73% of r²SCAN+rVV10's value."}], "states": [{"state": "the reaction's top", "energy_eV": 1.37, "lengths_Å": {"C168–H177": 1.74, "H177–Cu105": 1.63, "C168–Cu105": 2.03}, "height_of_its_Ru_above_the_undisturbed_layer's_highest_heavy_atom_Å": -0.6, "bonded_neighbours_Å": {"Cu105": "H177 1.63, C168 2.03, 9 Cu at 2.52 to 2.74", "C168": "C169 1.43, C165 1.44, Cu105 2.03, Ru163 2.28", "H177": "Cu105 1.63, Cu85 1.72"}, "bader_charges_e": {"Cu105": 0.2, "C168": -0.27, "H177": -0.08}, "work_function_eV": 2.7, "dipole_e_Å": 1.87}, {"state": "the products on the surface", "energy_eV": 0.63, "lengths_Å": {"C168–H177": 3.2, "H177–Cu105": 4.02, "C168–Cu105": 2.12}, "height_of_its_Ru_above_the_undisturbed_layer's_highest_heavy_atom_Å": -0.7, "bonded_neighbours_Å": {"Cu105": "C168 2.12, 9 Cu at 2.43 to 2.62", "C168": "C169 1.45, C165 1.46, Cu105 2.12, Cu85 2.12, Ru163 2.26", "H177": "Cu87 1.69, Cu88 1.69, Cu85 1.73"}, "bader_charges_e": {"Cu105": 0.13, "C168": -0.38, "H177": -0.31}, "work_function_eV": 2.67, "dipole_e_Å": 1.89}], "positions_Å": {"the reaction's top": "Cu85 2.90 5.01 12.15; Cu105 2.89 7.54 12.48; Ru163 3.02 5.92 16.14; C164 2.36 7.87 16.73; C165 1.85 7.58 15.41; C166 0.42 7.45 15.04; C167 -0.54 7.20 16.20; C168 2.97 7.51 14.50; C169 4.15 7.63 15.30; C170 3.79 7.89 16.66; H171 1.77 8.03 17.62; H172 0.32 6.62 14.32; H173 0.09 8.34 14.48; H174 -0.60 8.05 16.87; H175 -1.53 7.01 15.80; H176 -0.22 6.33 16.78; H177 3.13 6.20 13.37; H178 5.16 7.59 14.91; H179 4.47 8.08 17.48; C180 1.73 4.36 16.94; C181 2.91 4.46 17.76; C182 2.95 4.72 19.23; C183 2.79 3.44 20.04; C184 4.03 4.12 16.93; C185 3.55 3.84 15.61; C186 2.13 4.00 15.62; H187 0.73 4.53 17.28; H188 2.16 5.43 19.49; H189 3.90 5.21 19.48; H190 1.83 2.96 19.82; H191 3.58 2.72 19.79; H192 2.83 3.64 21.11; H193 5.05 4.08 17.26; H194 4.12 3.57 14.74; H195 1.51 3.90 14.74"}}], "not_searched": ["No attack on the inhibitor was searched, since none of the usual sorts suits it and this precursor."], "rates": {"celsius": [150, 250, 350], "gas_pressure_Pa": 10, "log10_collisions_with_a_site_per_second": [4.2, 4.1, 4.1], "the_whole_molecule": {"vibrations": "estimated", "entropy_of_adsorption_J_per_mol_K_at_250_C_and_1_bar": -198, "desorption": {"log10_prefactor_per_second_at_250_C": 18.2, "arrhenius_activation_energy_eV_at_250_C": {"r²SCAN+rVV10": 0.69, "rev-vdW-DF2": 0.56, "optB88-vdW": 0.87}, "log10_rate_constant_per_second": {"r²SCAN+rVV10": [10.0, 11.6, 12.6], "rev-vdW-DF2": [11.5, 12.8, "at once"], "optB88-vdW": [7.8, 9.8, 11.2], "spread": [3.7, 3.0, null]}}, "log10_share_of_sites_taken_if_it_did_not_react": {"r²SCAN+rVV10": [-5.8, -7.4, -8.5], "rev-vdW-DF2": [-7.3, -8.7, -9.6], "optB88-vdW": [-3.6, -5.7, -7.1], "spread": [3.7, 3.0, 2.5]}}, "reactions": [{"equation": "Ru(EtCp)₂ → Ru(EtCp)* + EtCp*", "note": "By r²SCAN+rVV10 at 150 °C its product mostly falls back, so its rate rests on the assumed further step, and would be higher if that is quicker.", "vibrations": "estimated", "over_its_transition_state_from_the_bound_molecule": {"log10_prefactor_per_second_at_250_C": 13.2, "log10_rate_constant_per_second": {"r²SCAN+rVV10": [-20.0, -13.6, -9.3], "rev-vdW-DF2": [-23.5, -16.5, -11.7], "optB88-vdW": [-22.7, -15.9, -11.2], "spread": [3.5, 2.9, 2.4]}}, "log10_rate_per_site_per_second_if_it_were_the_only_reaction": {"r²SCAN+rVV10": [-32.2, -28.7, -26.4], "rev-vdW-DF2": [-38.3, -33.8, -30.6], "optB88-vdW": [-34.7, -30.8, -28.1], "spread": [6.1, 5.1, 4.2]}}, {"equation": "Ru(EtCp)₂ → C₁₄H₁₇Ru* + H*, by C–H scission", "note": "By r²SCAN+rVV10 at 150 °C its H could return within a second, so its rate holds only if that H is carried off.", "vibrations": "estimated", "over_its_transition_state_from_the_bound_molecule": {"log10_prefactor_per_second_at_250_C": 12.9, "arrhenius_activation_energy_eV_at_250_C": {"r²SCAN+rVV10": 2.0, "rev-vdW-DF2": 2.22, "optB88-vdW": 2.24}, "log10_rate_constant_per_second": {"r²SCAN+rVV10": [-10.9, -6.4, -3.3], "rev-vdW-DF2": [-13.5, -8.5, -5.0], "optB88-vdW": [-13.8, -8.7, -5.2], "spread": [2.9, 2.3, 1.9]}}, "log10_reverse_rate_constant_per_second": {"r²SCAN+rVV10": [4.6, 6.2, 7.3], "rev-vdW-DF2": [5.9, 7.3, 8.2], "optB88-vdW": [5.7, 7.1, 8.1], "spread": [1.3, 1.1, 0.9]}, "log10_chance_that_a_colliding_molecule_reacts_before_it_leaves": {"r²SCAN+rVV10": [-20.9, -17.9, -15.9], "rev-vdW-DF2": [-25.0, -21.3, -18.7], "optB88-vdW": [-21.6, -18.5, -16.4], "spread": [4.1, 3.4, 2.8]}, "log10_rate_per_site_per_second_if_it_were_the_only_reaction": {"r²SCAN+rVV10": [-16.7, -13.8, -11.8], "rev-vdW-DF2": [-20.8, -17.2, -14.6], "optB88-vdW": [-17.4, -14.4, -12.3], "spread": [4.1, 3.4, 2.8]}}]}}, "on_the_layer_with_one_molecule_missing": {"the_layer_alone": {"room_above_the_roomiest_site_Å": 5.2, "work_function_eV": 3.52, "dipole_e_Å": 1.18}, "binding": {"origin": "It was proposed on the full layer, and DFT began from that layer's structures less the missing molecule, since the search here had found nothing as low.", "value": {"quantity": "adsorption energy of the whole precursor, which is negative where it binds", "eV": {"r²SCAN+rVV10": -1.22, "optB88-vdW": -1.36, "rev-vdW-DF2": -1.03}, "agreement": "The slab's 3 methods with dispersion agree on the sign, and span 0.33 eV, or 27% of r²SCAN+rVV10's value."}, "held_by": "no bond or hydrogen bond, going by distances", "shortest_distances_Å": {"its H to the face's Cu": 2.6}, "height_of_its_Ru_above_the_undisturbed_layer's_highest_heavy_atom_Å": 0.0, "bader_charge_of_the_bound_molecule_e": -0.11}, "reactions": [{"sort": "scission of its Ru–EtCp bond", "equation": "Ru(EtCp)₂ → Ru(EtCp)* + EtCp*", "outcome": "DFT converged a saddle, which in the learned potential leads from the whole precursor to the products. On the way in between the inhibitors, the potential found no hump that lay above both its own top of the reaction and a level 1.1 eV under the gas.", "values": [{"quantity": "energy of the saddle, from the layer and the gas apart", "eV": {"r²SCAN+rVV10": 0.96, "optB88-vdW": 0.95, "rev-vdW-DF2": 1.26}, "agreement": "The slab's 3 methods with dispersion agree on the sign, and span 0.31 eV, or 32% of r²SCAN+rVV10's value."}, {"quantity": "barrier, from the bound precursor to the saddle", "eV": {"r²SCAN+rVV10": 2.18, "optB88-vdW": 2.31, "rev-vdW-DF2": 2.28}, "agreement": "The slab's 3 methods with dispersion span 0.13 eV, or 6% of r²SCAN+rVV10's value."}, {"quantity": "that top less the same reaction's on the clean face, each from its own reactants apart, in its own cell and at its own best site, which needn't be the same one", "eV": {"r²SCAN+rVV10": 0.75, "optB88-vdW": 0.5, "rev-vdW-DF2": 0.63}, "agreement": "The slab's 3 methods with dispersion agree on the sign, and span 0.25 eV, or 33% of r²SCAN+rVV10's value."}, {"quantity": "reaction energy with all the products on the surface, from the layer and the gas apart", "eV": {"r²SCAN+rVV10": -0.76, "optB88-vdW": -0.51, "rev-vdW-DF2": -0.21}, "agreement": "The slab's 3 methods with dispersion agree on the sign, and span 0.55 eV, or 72% of r²SCAN+rVV10's value."}], "states": [{"state": "the reaction's top", "energy_eV": 0.96, "lengths_Å": {"Ru136–C137": 3.11, "Ru136–C138": 2.76, "Ru136–C141": 2.25, "Ru136–C142": 2.22, "Ru136–C143": 2.79, "Ru136–Cu108": 2.55, "C137–Cu106": 2.34}, "height_of_its_Ru_above_the_undisturbed_layer's_highest_heavy_atom_Å": -2.3, "bonded_neighbours_Å": {"Cu106": "C137 2.34, 9 Cu at 2.52 to 2.70", "Cu108": "9 Cu at 2.48 to 2.61, Ru136 2.55", "Ru136": "C158 2.06, C159 2.22, C142 2.22, C157 2.23, C141 2.25, Cu108 2.55, Cu90 2.59, Cu95 2.90", "C137": "H144 1.09, C143 1.42, C138 1.44, Cu106 2.34", "C138": "C141 1.42, C137 1.44, C139 1.49", "C141": "H150 1.08, C138 1.42, C142 1.43, Ru136 2.25", "C142": "H151 1.08, C141 1.43, C143 1.43, Ru136 2.22", "C143": "H152 1.08, C137 1.42, C142 1.43"}, "bader_charges_e": {"Cu106": 0.13, "Cu108": -0.04, "Ru136": 0.45, "C137": -0.15, "C138": -0.06, "C141": -0.13, "C142": -0.13, "C143": -0.12}, "work_function_eV": 2.99, "dipole_e_Å": 1.62}, {"state": "the products on the surface", "energy_eV": -0.76, "lengths_Å": {"Ru136–C137": 6.34, "Ru136–C138": 6.31, "Ru136–C141": 4.89, "Ru136–C142": 4.49, "Ru136–C143": 5.81, "Ru136–Cu108": 3.09, "C137–Cu106": 3.18}, "height_of_its_Ru_above_the_undisturbed_layer's_highest_heavy_atom_Å": -2.7, "bonded_neighbours_Å": {"Cu106": "C142 2.24, C143 2.33, 9 Cu at 2.52 to 2.62", "Cu108": "9 Cu at 2.46 to 2.59", "Ru136": "C157 2.15, C158 2.15, C159 2.16, C153 2.16, C154 2.17, Cu95 2.37, Cu99 2.51, Cu100 2.58", "C137": "H144 1.08, C138 1.42, C143 1.44, Cu105 2.25", "C138": "C141 1.42, C137 1.42, C139 1.50", "C141": "H150 1.08, C138 1.42, C142 1.44, Cu107 2.28", "C142": "H151 1.08, C143 1.42, C141 1.44, Cu106 2.24", "C143": "H152 1.08, C142 1.42, C137 1.44, Cu106 2.33"}, "bader_charges_e": {"Cu106": 0.12, "Cu108": 0.03, "Ru136": 0.3, "C137": -0.15, "C138": -0.06, "C141": -0.15, "C142": -0.15, "C143": -0.14}, "work_function_eV": 3.14, "dipole_e_Å": 1.5}], "positions_Å": {"the reaction's top": "Cu95 9.38 8.80 12.23; Cu106 5.10 8.77 12.41; Cu108 7.28 7.48 12.19; Ru136 7.46 8.72 14.40; C137 4.43 8.09 14.55; C138 5.31 7.24 15.29; C139 5.21 5.75 15.38; C140 6.53 5.05 15.68; C141 6.14 8.06 16.09; C142 5.87 9.43 15.77; C143 4.80 9.44 14.82; H144 3.45 7.77 14.20; H145 4.48 5.50 16.15; H146 4.79 5.36 14.44; H147 6.40 3.96 15.70; H148 6.94 5.35 16.65; H149 7.27 5.28 14.91; H150 6.76 7.71 16.89; H151 6.19 10.29 16.33; H152 4.25 10.32 14.52; C153 8.94 9.74 16.59; C154 9.19 8.39 16.64; C155 9.29 7.52 17.85; C156 10.74 7.09 18.10; C157 9.35 7.91 15.27; C158 9.49 9.07 14.42; C159 8.95 10.16 15.20; H160 8.71 10.37 17.43; H161 8.89 8.05 18.72; H162 8.67 6.63 17.70; H163 11.37 7.96 18.29; H164 11.14 6.57 17.24; H165 10.80 6.42 18.97; H166 9.70 6.92 15.01; H167 10.37 9.21 13.72; H168 8.94 11.20 14.87"}}], "not_searched": ["No further reaction was searched, since in the learned potential the precursor reacts freely with the face itself."], "rates": {"celsius": [150, 250, 350], "gas_pressure_Pa": 10, "log10_collisions_with_a_site_per_second": [4.2, 4.1, 4.1], "the_whole_molecule": {"vibrations": "estimated", "entropy_of_adsorption_J_per_mol_K_at_250_C_and_1_bar": -198, "desorption": {"log10_prefactor_per_second_at_250_C": 18.2, "arrhenius_activation_energy_eV_at_250_C": {"r²SCAN+rVV10": 1.1, "rev-vdW-DF2": 0.92, "optB88-vdW": 1.25}, "log10_rate_constant_per_second": {"r²SCAN+rVV10": [5.1, 7.6, 9.3], "rev-vdW-DF2": [7.3, 9.4, 10.8], "optB88-vdW": [3.3, 6.2, 8.1], "spread": [4.0, 3.2, 2.7]}}, "log10_share_of_sites_taken_if_it_did_not_react": {"r²SCAN+rVV10": [-0.9, -3.5, -5.2], "rev-vdW-DF2": [-3.1, -5.3, -6.7], "optB88-vdW": [-0.1, -2.1, -4.0], "spread": [3.0, 3.2, 2.7]}}, "reactions": [{"equation": "Ru(EtCp)₂ → Ru(EtCp)* + EtCp*", "vibrations": "estimated", "over_its_transition_state_from_the_bound_molecule": {"log10_prefactor_per_second_at_250_C": 13.6, "arrhenius_activation_energy_eV_at_250_C": {"r²SCAN+rVV10": 2.1, "rev-vdW-DF2": 2.21, "optB88-vdW": 2.23}, "log10_rate_constant_per_second": {"r²SCAN+rVV10": [-11.4, -6.6, -3.4], "rev-vdW-DF2": [-12.6, -7.6, -4.2], "optB88-vdW": [-13.0, -7.9, -4.4], "spread": [1.6, 1.3, 1.0]}}, "log10_reverse_rate_constant_per_second": {"r²SCAN+rVV10": [-8.0, -4.2, -1.5], "rev-vdW-DF2": [-4.9, -1.6, 0.6], "optB88-vdW": [-4.8, -1.6, 0.7], "spread": [3.2, 2.6, 2.2]}, "log10_chance_that_a_colliding_molecule_reacts_before_it_leaves": {"r²SCAN+rVV10": [-16.5, -14.2, -12.7], "rev-vdW-DF2": [-20.0, -17.1, -15.7], "optB88-vdW": [-16.3, -14.1, -13.3], "spread": [3.7, 3.0, 3.0]}, "log10_rate_per_site_per_second": {"r²SCAN+rVV10": [-12.4, -10.1, -8.6], "rev-vdW-DF2": [-15.8, -12.9, -11.6], "optB88-vdW": [-13.0, -10.0, -9.2], "spread": [3.4, 2.9, 3.0]}}]}}, "run_times": ["annealing of the layer with the learned potential PET-MAD and D3(BJ), 2 runs (135 to 162 atoms): 355 to 505 s each on 16 vCPUs (AMD EPYC, Intel Xeon).", "search for the precursor's poses on the layer with the learned potential PET-MAD and D3(BJ), 2 runs (168 to 195 atoms): 728 to 2,019 s each on 16 vCPUs (AMD EPYC, Intel Xeon).", "search for the precursor's reaction in the layer with the learned potential PET-MAD and D3(BJ), 3 runs (168 to 195 atoms): 2,672 to 4,593 s each on 16 vCPUs (AMD EPYC, Intel Xeon).", "r²SCAN+rVV10 relaxation of a molecule in the DFT code, with the learned potential PET-MAD choosing the steps (33 atoms): 253 s on 16 vCPUs (AMD EPYC).", "r²SCAN+rVV10 single point of a molecule in the DFT code, with a search for lower electronic states (33 atoms): 33 s on 16 vCPUs (AMD EPYC).", "r²SCAN+rVV10 relaxation, with the learned potential PET-MAD choosing the steps, 19 runs (135 to 195 atoms): 96 to 3,444 s each on 16 vCPUs (AMD EPYC, Intel Xeon).", "anneals by molecular dynamics, and relaxations with a learned potential, and not DFT, 9 runs (168 to 195 atoms): 122 to 258 s each on one shared H100.", "r²SCAN+rVV10 single point, with a search for lower electronic states, 11 runs (135 to 195 atoms): 1,211 to 4,429 s each on 16 vCPUs (AMD EPYC, Intel Xeon).", "r²SCAN+rVV10 search for a saddle in the DFT code, with the learned potential PET-MAD choosing the steps, 6 runs (168 to 195 atoms): 481 to 2,547 s each on 16 vCPUs (AMD EPYC, Intel Xeon).", "rev-vdW-DF2 single point, with a search for lower electronic states, 11 runs (135 to 195 atoms): 862 to 3,242 s each on 16 vCPUs (AMD EPYC, Intel Xeon).", "optB88-vdW single point, with a search for lower electronic states, 10 runs (135 to 195 atoms): 1,041 to 2,479 s each on 16 vCPUs (Intel Xeon).", "rev-vdW-DF2 single point of a molecule in the DFT code, with a search for lower electronic states (33 atoms): 31 s on 16 vCPUs (Intel Xeon).", "optB88-vdW single point of a molecule in the DFT code, with a search for lower electronic states (33 atoms): 23 s on 16 vCPUs (AMD EPYC).", "a run of the DFT code that needed more memory (195 atoms): 1,039 s on 16 vCPUs (AMD EPYC).", "optB88-vdW single point, with a search for lower electronic states (195 atoms): 1,417 s on 32 vCPUs (Intel Xeon)."]}